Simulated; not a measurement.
{"formula": "NaYCoCl6", "space_group": "P-31c", "property": "relaxed structure and formation energy", "method": {"name": "r²SCAN+U+rVV10 (U = 2.3 eV on Co)", "program": "dft", "known_error": "On oxides and halides with a U in our tests, it missed measured formation enthalpies by 0.03 eV per atom and volumes by 2% on average. Its competing phases and elements may have used any of our builds. Put on one zero, their energies agreed within 0.13 meV per atom in nine of ten, but about one magnetic run in fifty ended in another state."}, "notes": ["A learned potential took the relaxation's first steps, and DFT finished it. No distortion of lower symmetry was looked for, except any that an order of spins or orbitals brings, so the crystal may be unstable against one.", "The hull is built from a list of measured and predicted phases of these elements, in the same method. Most of those were relaxed by a learned potential and then loosely by DFT, which in a few left the potential's cell as it was.", "The energies of the metals with a U, and of O₂, F₂ and Cl₂, each have a shift that is fitted to measured formation enthalpies.", "The formation energy is relative to bcc Na, hcp Y (ferromagnetic in r²SCAN+rVV10, unlike the real metal; the moments lower that metal by about 40 meV per Y atom), Co's fitted energy and Cl₂'s fitted energy.", "Our list of phases has no other structure of this formula, so none was compared.", "In our tests on five chlorides and bromides, the gap in r²SCAN with a U was up to 1.5 eV too narrow.", "r²SCAN+U+rVV10 can choose the wrong magnetic order, or give one to a crystal that really has none."], "caution": "Some of these results are doubtful; see the notes after them.", "structure": {"cell": {"a": 6.522, "c": 11.986}, "sites": [["Na", "2b", 0, 0, 0], ["Y", "2c", "1/3", "2/3", 0.25], ["Co", "2d", "2/3", "1/3", 0.25], ["Cl", "12i", 0.0206, 0.3626, 0.6315]], "relaxed_in": "r²SCAN+U+rVV10 (U = 2.3 eV on Co)", "before_relaxation": {"source": "a calculated one from the Alexandria database", "space_group": "P-31c", "cell": {"a": 6.583, "c": 12.536}, "sites": [["Na", "2b", 0, 0, 0], ["Y", "2c", "1/3", "2/3", 0.25], ["Co", "2d", "2/3", "1/3", 0.25], ["Cl", "12i", 0.0223, 0.367, 0.636]]}}, "values": {"formation_energy_eV_per_atom": -1.97, "energy_above_hull_meV_per_atom": 14, "band_gap_eV": 3.52, "gap_is_direct": true, "least_direct_gap_eV": 3.52, "density_g_per_cm3": 2.89, "volume_Å3_per_atom": 24.53, "magnetic_order": "antiferromagnetic", "kind_of_order_is_decided_in_this_method": false, "net_moment_μB_per_formula_unit": 0.0, "dimensions_of_bonding": 3, "is_polar": false, "nearest_neighbours_Å": {"Co–Cl": 2.46, "Y–Cl": 2.63, "Na–Cl": 2.79}, "neighbours": {"Na": "6 Cl at 2.79 Å [NaCl₆ octahedron]", "Y": "6 Cl at 2.63 Å [YCl₆ octahedron, angles 81 to 94°]", "Co": "6 Cl at 2.46 Å [CoCl₆ octahedron]", "Cl": "1 Co at 2.46 Å, 1 Y at 2.63 Å and 1 Na at 2.79 Å"}, "shortest_distances_of_other_pairs_Å": {"Y–Co": 3.77}, "lowest_mixture_of_other_formulas": [{"formula": "NaYCl4", "space_group": "P-1", "share_of_atoms": 0.667, "formation_energy_eV_per_atom": -2.446, "structure_is_from": "the Materials Project"}, {"formula": "CoCl2", "space_group": "R-3m", "share_of_atoms": 0.333, "formation_energy_eV_per_atom": -1.06, "structure_is_from": "the Materials Project"}], "energy_above_that_mixture_meV_per_atom": 14}, "notes_on_the_results": {"notes": ["The lowest orders that were compared lie within 1 meV per magnetic atom of each other, so in this method the crystal would order only below about 10 K, if at all, unless other pairs of spins couple more strongly.", "Through its 6 Cl, Na shares corners with 6 Y and 6 Co. Through its 6 Cl, Y shares edges with 3 Co, and corners with 6 Na. Through its 6 Cl, Co shares edges with 3 Y, and corners with 6 Na.", "The magnetic order is undecided, since the lowest states are too close to rank with confidence.", "Occupations of the d shells' natural orbitals, out of 1 for each spin, with U = 2.3 eV on Co: Co, majority 1.00 × 5 and minority 0.99 × 2, 0.13 × 2, 0.03.", "The electrons with a U may settle in several states, and this is the lowest that a search found in this cell.", "The band gap is direct, at K. The valence bands are as high at M, to within 0.01 eV."]}, "run_times": {"relaxation_and_ground_state": ["The learned potential PET-OMat, first guess at the structure, which DFT may not use (18 atoms): 14 s on 4 vCPUs (Intel Xeon).", "r²SCAN+U+rVV10 single point, 8 runs (18 atoms, spin-polarised): from 19 s (32 k-points) to 29 s (18 k-points, light settings) on 4 vCPUs (Intel Xeon), summing to 3.1 min.", "r²SCAN+U+rVV10 single point, 6 runs (spin-polarised): from 11 s (36 atoms, 9 k-points, light settings) to 29 s (36 atoms, 16 k-points, light settings) on 16 vCPUs (Intel Xeon), summing to 2.0 min.", "r²SCAN+U+rVV10 search for the lowest filling of the orbitals, 2 runs (18 atoms, 12 k-points, spin-polarised, light settings): 39 s to 3.6 min each on 4 vCPUs (Intel Xeon).", "r²SCAN+U+rVV10 relaxation (18 atoms, 32 k-points, spin-polarised, 6 steps): 20 s on 16 vCPUs (Intel Xeon).", "r²SCAN+U+rVV10 single point (18 atoms, 18 k-points, light settings): 31 s on 4 vCPUs (Intel Xeon).", "r²SCAN+U+rVV10 single point with band energies, 2 runs (18 atoms, 144 k-points, spin-polarised): 27 s (bands at 14 k-points) and 35 s (bands at 32 k-points) on 16 vCPUs (Intel Xeon).", "Together these used 86 vCPU-minutes."]}}